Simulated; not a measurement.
{"formula": "NiICl", "space_group": "C2/m", "property": "band gap", "method": {"name": "HSE06, without phonons or spin–orbit coupling, but for the values that name the coupling", "program": "dft", "known_error": "In our tests on 44 magnetic insulators of 3d metals, HSE06 missed the measured gap, mostly an edge of absorption, by 0.7 eV on average, and was usually too wide."}, "notes": ["Whether the gap is direct is judged in the zone of the magnetic cell, which is twice as large as the crystal's primitive cell and folds its bands.", "That is with the moments along c, and is only an estimate, since a magnet's band edges may be other states in the two methods.", "The remaining notes are on the crystal's structure and ground state.", "r²SCAN+U+rVV10 can choose the wrong magnetic order, or give one to a crystal that really has none."], "values": {"band_gap_eV": 2.39, "gap_type": "indirect", "least_direct_gap_eV": 2.44, "band_gap_with_spin_orbit_eV": 2.29, "sizes_of_the_largest_moments_within_atomic_spheres_μB": {"Ni": 1.61, "I": 0.16, "Cl": 0.12}}, "structure": {"cell": {"a": 13.317, "b": 3.757, "c": 6.359, "beta": 109.09}, "sites": [["Ni", "4i", 0.2491, 0, 0.2367], ["I", "4i", 0.3784, 0, 0.6706], ["Cl", "4i", 0.1498, 0, 0.8475]], "relaxed_in": "r²SCAN+U+rVV10 (U = 2.4 eV on Ni)", "starting_structure": "a calculated one from the Alexandria database"}, "ground_state": {"method": "r²SCAN+U+rVV10", "program": "dft", "energy_above_hull_meV_per_atom": 28, "band_gap_eV": 1.61, "band_gap_with_spin_orbit_eV": 1.51, "magnetic_order": "antiferromagnetic"}, "notes_on_the_results": {"notes": ["The gap with spin–orbit coupling is HSE06's, less the 0.10 eV that the coupling takes from the gap in r²SCAN+U+rVV10 on this structure."]}, "run_times": {"this_property": ["HSE06 single point with band energies (12 atoms, 24 k-points, bands at 6 k-points, spin-polarised): 60 s on 16 vCPUs (Intel Xeon)."]}}